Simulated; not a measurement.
{"step": "HI* → H* + I*", "face": "γ-TiAl(110)", "about": "Part of a network of reactions for the thermal atomic layer deposition of TiAl on itself. The slab was cut from the crystal at rev-vdW-DF2's lattice (a = 2.808, c = 4.064 Å), and is 8.4 Å thick, with its lowest 57% of atoms held and Al outermost. Its indices are those of the usual four-atom cell, whose a is √2 times that one. In rev-vdW-DF2 it had the lowest surface energy, by only 1 to 3%, of 8 endings of 5 low-index faces that aren't polar, each in its smallest cell, at chemical potentials midway between those of the film's equilibria with its two neighbouring solids. In rev-vdW-DF2's tests of this slab with Cl, CO and an adatom, a finer k-mesh than the energies' moved an energy of adsorption by up to 0.02 eV (1.3%), a wider cell (where the site was the same) by 0.02 eV (1.4%), and more held layers by 0.09 eV (6.0%), where the percentages are of those energies' mean size. The film is taken to be this form of the crystal, though it may grow in another, or be amorphous. The clean slab has no moment in rev-vdW-DF2, but r²SCAN+rVV10 has a magnetic state that is 5 meV an atom lower, which isn't used.", "method": "Plane-wave PAW DFT in our DFT code. rev-vdW-DF2 made the structures and vibrations, from starts that learned potentials proposed, and r²SCAN+rVV10, optB88-vdW and RPBE are single points on those structures. optB88-vdW is close kin to rev-vdW-DF2, so their agreement shows little, and RPBE has no dispersion, so it binds large fragments too weakly. A star marks what is adsorbed. Each fragment is alone in its cell on a clean face, where a film that grows is crowded and rough. Energies are electronic, with no zero-point energy unless they say so. The slab is Al48Ti36, with its lowest 48 atoms held, in a cell of 1.37 nm² by 25 Å, with a dipole correction. Its k-mesh is 2×2 shifted for structures and 3×3 for energies, which are extrapolated from a Gaussian smearing of 0.2 eV. Each energy had a search for lower electronic states. rev-vdW-DF2's also tested for a magnet, and the other methods have spin only where it found one. Wavenumbers are with the slab held still, so by the reduced mass the stretch of a bond to one of its atoms is too low, by up to about half where that atom is much the lighter. Reactants and products are each at their lowest found, and apart, from runs that aren't among those timed here. Free molecules and solids were relaxed in rev-vdW-DF2 too, in cells and meshes of their own, and each method has one cutoff for them and the slab. Atoms count as bonded within 1.22 times the sum of their covalent radii plus 0.1 Å, and hollows of different stacking aren't told apart.", "search": "The learned potential PET-MAD began 18 scans and 40 guesses with the bonds half made, and refined the lowest, which it also tried at 24 other places. Another learned potential climbed from 32 copies of the lowest tops. DFT tried 1 of the lowest paths, and a lower one may exist. Moves between sites and conformers are taken to be faster than the step. One calculator jumped between all these structures, which is the likely cause of any warning on its trajectory's energy.", "known_errors": ["Against 15 barriers of small molecules on Ru, Rh, Ir and NiAl, derived from measurements (three are those of functionals that match molecular beams, one of them RPBE), the mean absolute error was 0.41 eV (46% of the mean size) in rev-vdW-DF2, 0.50 (55%) in r²SCAN+rVV10, 0.35 (39%) in optB88-vdW and 0.16 (18%) in RPBE. On average rev-vdW-DF2 put the 7 from the gas 0.56 eV (77%) too low, the 5 splittings on the surface 0.29 eV (31%) too low and the 3 recombinations 0.28 eV (22%) too high. In rev-vdW-DF2, 29 differences between them of over 0.2 eV (0.87 on average) were 58% off, and 86% had the right sign. So rev-vdW-DF2 missed our pass mark (0.2 eV and 25%, with differences under 50% off and 85% right in sign). RPBE met it. Trends between faces are barely tested. No measured case had a halogen, a precursor or a large ligand, or was on Mo or a silicide.", "A random 162 steps were searched again on PET-MAD alone, about three times as hard and from another seed. In rev-vdW-DF2 its top was over 0.1 eV lower (about 14% of a typical barrier) in 24, and that much higher in 11. Only 10 of the lower ones were converged saddles that lead to the products, and those were at most 0.5 eV lower.", "As a test of the program alone, VASP made r²SCAN+rVV10 single points on the same structures for 1099 steps of smaller fragments without spin. Its barriers differed from our DFT code's by a mean 0.004 eV (0.6% of their mean size), and by at most 0.03."], "outcome": "On the lowest proposed path DFT couldn't converge this step's saddle, so the barrier is only an estimate, which may be too high or too low. The top is no stationary point: DFT relaxed it with its reacting coordinates held where PET-MAD's path was highest, and with springs on any other bond within the adsorbate that was about to part. ", "reaction_energy_eV": {"rev-vdW-DF2": -1.74, "r²SCAN+rVV10": -1.87, "optB88-vdW": -1.74, "RPBE": -1.58, "range": "0.29 eV, 17% of their mean size (0.13 eV without RPBE)", "signs": "agree"}, "in_rev-vdW-DF2": {"apart": {"HI*": "no bond to the slab", "H*": "H to 1 Al and 2 Ti", "I*": "I to 2 Al"}, "at_the_top": {"bonds_to_the_slab_Å": "none, and the nearest contact is 3.32 Å", "own_bonds_Å": {"I1–H2": 1.62}, "bader_charge_e": -0.0, "bader_charges_e": {"I1": 0.05, "H2": -0.05}, "work_function_eV": {"clean": 4.29, "with_it": 4.03}, "largest_move_of_a_slab_atom_Å": 0.02, "wavenumbers_cm-1": "163i 138i 13 24 34 2238", "structure_Å": "I1 0.00 0.00 3.30; H2 1.49 -0.07 3.93"}}, "notes": ["No barrier was sought between the gas and its adsorbed state."], "run_times": ["a search for a fragment's poses with the learned potential PET-MAD (86 atoms): 133 s on 16 vCPUs (AMD EPYC).", "a search for a step's saddles with the learned potential PET-MAD (86 atoms): 1,718 s on 16 vCPUs (Intel Xeon).", "rev-vdW-DF2 search for a saddle and its ends in our DFT code, with the learned potential PET-MAD choosing the steps (86 atoms): 2,111 s on 16 vCPUs (AMD EPYC).", "rev-vdW-DF2 relaxation of a slab in our DFT code (84 atoms): 24 s on 16 vCPUs (AMD EPYC).", "rev-vdW-DF2 single point on a slab in our DFT code, with a search for lower electronic states, 3 runs (84 to 86 atoms): 22 to 314 s each on 16 vCPUs (AMD EPYC).", "r²SCAN+rVV10 single point on a slab in our DFT code, with a search for lower electronic states, 2 runs (84 to 86 atoms): 85 to 480 s each on 16 vCPUs (AMD EPYC, Intel Xeon).", "optB88-vdW single point on a slab in our DFT code, with a search for lower electronic states, 2 runs (84 to 86 atoms): 35 to 135 s each on 16 vCPUs (AMD EPYC, Intel Xeon).", "RPBE single point on a slab in our DFT code, with a search for lower electronic states, 2 runs (84 to 86 atoms): 26 to 159 s each on 16 vCPUs (AMD EPYC, Intel Xeon).", "searches for saddles and their ends with a learned potential, and not DFT (86 atoms): 22 s on one shared H100.", "rev-vdW-DF2 force constants of an adsorbate by finite differences in our DFT code (86 atoms): 161 s on 16 vCPUs (AMD EPYC)."]}